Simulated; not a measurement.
{"formula": "C7H2BrCl2N", "space_group": "P2_1/c", "property": "relaxed structure and formation energy", "method": {"name": "r²SCAN+rVV10", "program": "dft", "known_error": "On molecular and organic crystals with hydrogen in our tests, none with a Hubbard U, it put 14 formation energies 0.1 eV per atom below their measured enthalpies, and made volumes 5% too small, on average. Its competing phases and elements may have used any of our builds. Put on one zero, their energies agreed within 0.13 meV per atom in nine of ten, but about one magnetic run in fifty ended in another state."}, "notes": ["A learned potential took the relaxation's first steps, and DFT finished it. No distortion of lower symmetry was looked for, except any that an order of spins or orbitals brings, so the crystal may be unstable against one.", "The hull is built from a list of measured and predicted phases of these elements, in the same method. Most of those were relaxed by a learned potential and then loosely by DFT, which in a few left the potential's cell as it was.", "The cohesive energy is relative to free atoms, and not to free molecules.", "An organic compound can lie far above the hull and still keep, since its bonds change only over high barriers.", "The groups are judged by their atoms' distances, and leave out bonds to metals.", "A label such as C1 counts that element's sites, in the structure's order.", "The formation energy is relative to graphite, H₂ molecules, N₂ molecules, solid Br₂ and Cl₂ molecules.", "Our list of phases has no other structure of this formula, so none was compared.", "In a crystal of molecules, the gap in r²SCAN+rVV10 was typically 35 to 45% narrower than by G₀W₀ in our tests."], "values": {"formation_energy_eV_per_atom": 0.079, "energy_above_hull_meV_per_atom": 290, "cohesive_energy_eV_per_atom": 5.12, "band_gap_eV": 3.49, "gap_is_direct": true, "least_direct_gap_eV": 3.49, "density_g_per_cm3": 2.12, "volume_Å3_per_atom": 15.1, "magnetic_order": "none", "covalent_groups_of_non_metals_per_formula_unit": {"C7H2BrCl2N": 1}, "dimensions_of_bonding": 0, "is_polar": false, "nearest_neighbours_Å": {"C–H": 1.08, "C–N": 1.16, "C–C": 1.38, "C–Cl": 1.71, "C–Br": 1.88}, "neighbours": {"C1": "2 C at 1.39 Å (122° apart) and 1 Br at 1.88 Å", "C2 and C4": "1 H at 1.08 Å and 2 C at 1.38 to 1.39 Å (C–C–C 118 to 119°)", "C3 and C6": "2 C at 1.38 to 1.41 Å (122° apart) and 1 Cl at 1.71 to 1.72 Å", "C5": "3 C (1 at 1.40, 1 at 1.41 and 1 at 1.42 Å)", "C7": "1 N at 1.16 Å and 1 C at 1.42 Å (N–C–C 179°)", "H1 and H2": "1 C at 1.08 Å", "N": "1 C at 1.16 Å", "Br": "1 C at 1.88 Å", "Cl1 and Cl2": "1 C at 1.71 to 1.72 Å"}, "lowest_mixture_of_other_formulas": [{"formula": "C", "share_of_atoms": 0.5}, {"formula": "NH4Cl", "space_group": "P-43m", "share_of_atoms": 0.231, "formation_energy_eV_per_atom": -0.706, "structure_is_from": "the Materials Project"}, {"formula": "C2Cl6", "space_group": "Pnma", "share_of_atoms": 0.154, "formation_energy_eV_per_atom": -0.301, "structure_is_from": "the Materials Project"}, {"formula": "Br2", "share_of_atoms": 0.077}, {"formula": "N2", "space_group": "P4_2/mnm", "share_of_atoms": 0.038, "formation_energy_eV_per_atom": -0.047, "structure_is_from": "the Materials Project"}], "energy_above_that_mixture_meV_per_atom": 290}, "structure": {"cell": {"a": 3.831, "b": 11.681, "c": 17.651, "beta": 96.34}, "sites": [["C", "4e", 0.0333, 0.2189, 0.4514], ["C", "4e", 0.0644, 0.1681, 0.3813], ["C", "4e", 0.0619, 0.7273, 0.1843], ["C", "4e", 0.1219, 0.6742, 0.5427], ["C", "4e", 0.224, 0.665, 0.681], ["C", "4e", 0.248, 0.6174, 0.6087], ["C", "4e", 0.3626, 0.6074, 0.7483], ["H", "4e", 0.1398, 0.6353, 0.4878], ["H", "4e", 0.1888, 0.0855, 0.3767], ["N", "4e", 0.4824, 0.5604, 0.8027], ["Br", "4e", 0.2178, 0.1458, 0.5421], ["Cl", "4e", 0.0079, 0.6706, 0.2717], ["Cl", "4e", 0.4287, 0.0169, 0.1027]], "relaxed_in": "r²SCAN+rVV10", "before_relaxation": {"source": "a measured one from the Crystallography Open Database", "space_group": "P2_1/c", "cell": {"a": 3.924, "b": 11.922, "c": 17.752, "beta": 97.03}, "sites": [["C", "4e", 0.03, 0.2233, 0.4486], ["C", "4e", 0.062, 0.1746, 0.3786], ["C", "4e", 0.064, 0.7339, 0.1862], ["C", "4e", 0.121, 0.6728, 0.5448], ["C", "4e", 0.222, 0.6615, 0.6821], ["C", "4e", 0.246, 0.6155, 0.6109], ["C", "4e", 0.36, 0.6021, 0.7503], ["H", "4e", 0.1396, 0.6396, 0.4965], ["H", "4e", 0.1708, 0.1046, 0.3738], ["N", "4e", 0.472, 0.5556, 0.8048], ["Br", "4e", 0.2162, 0.1492, 0.5387], ["Cl", "4e", 0.0131, 0.6786, 0.2738], ["Cl", "4e", 0.4281, 0.0156, 0.1042]]}}, "measured": ["Measured at 173 K: a = 3.924 Å, b = 11.922 Å, c = 17.752 Å and β = 97.03° (Britton, Acta Crystallographica C, 1997; COD 2005909). The relaxed volume is 4.8% smaller. In the measured cell, the relaxed fractional coordinates put every atom but H within 0.11 Å of its measured place, and every H within 0.25 Å. A measured place of H is often rough, above all where it was found with X-rays, which hardly see H and put it too near the atom that it is bonded to."], "notes_on_the_results": {"notes": ["The strongest bonds, judged by their lengths, form separate C₇H₂NBrCl₂ groups, and the shortest contact between those is H–N at 2.49 Å. Between atoms other than H it is N–Br at 3.02 Å.", "No moments survive from a start with parallel spins.", "The band gap is direct, at Γ. The conduction bands are as low at the zone-boundary point k = (0.5, 0, 0), to within 0.01 eV. Here k is in the reciprocal axes of the conventional cell."]}, "run_times": {"relaxation_and_ground_state": ["The learned potential PET-MAD, first guess at the structure, which DFT may not use (52 atoms): 25 s on 4 vCPUs (Intel Xeon).", "r²SCAN+rVV10 single point (52 atoms, 10 k-points, spin-polarised): 12 s on 16 vCPUs (AMD EPYC).", "r²SCAN+rVV10 relaxation, 3 runs (52 atoms): from 12 s (12 k-points, 2 steps) to 25 s (10 k-points, 12 steps) on 16 vCPUs, summing to 56 s.", "r²SCAN+rVV10 single point with band energies, 2 runs (52 atoms, 12 k-points): 9 s (bands at 10 k-points) and 18 s (bands at 40 k-points) on 16 vCPUs (AMD EPYC).", "Together these used 27 vCPU-minutes."]}}